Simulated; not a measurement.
{"formula": "MnV3(PO4)4", "space_group": "Pm", "property": "piezoelectric response", "method": {"name": "PBEsol+U (U = 3.9 eV on Mn and 2.4 eV on V), from the Berry phases and stresses of strained cells, the Born charges and the vibrations at Γ, at 0 K", "program": "dft", "known_error": "In our tests of r²SCAN on three crystals like wurtzite, d₃₃ was 2 to 20% from the measured one, and a soft crystal's coefficients, or those whose electrons' and atoms' parts largely cancel, can be much further off; none of those tests was on a magnet or was in PBEsol+U."}, "notes": ["The coefficients are the independent ones of one domain, in Voigt's notation, with x along a and y in the plane of a and b. e is for a held strain, and d for a free crystal. Both change sign in the inverted crystal.", "The remaining notes are on the crystal's structure and ground state.", "In our tests on oxides, the gap in r²SCAN with a U missed measured ones by 0.5 eV on average, and was about as often too wide as too narrow.", "r²SCAN+U can choose the wrong magnetic order, or give one to a crystal that really has none."], "caution": "Some of these results are doubtful; see the notes after them.", "values": {"largest_longitudinal_e_C_per_m2": null, "largest_longitudinal_d_pC_per_N": null, "largest_shear_d_pC_per_N": null, "size_of_hydrostatic_d_pC_per_N": null, "largest_longitudinal_g_mV_m_per_N": null, "largest_thickness_coupling_k2_percent": null, "largest_shear_thickness_coupling_k2_percent": null, "largest_clamped_film_e31f_C_per_m2": null, "largest_harvesting_figure_GPa": null, "e_C_per_m2": null, "d_pC_per_N": null}, "structure": {"cell": {"a": 4.837, "b": 5.797, "c": 9.898, "beta": 90.77}, "sites": [["Mn", "1a", 0.0215, 0, -0.0006], ["V", "1a", 0.4383, 0, 0.5063], ["V", "1b", 0.5278, 0.5, 0.0552], ["V", "1b", 0.9392, 0.5, 0.5426], ["P", "1a", 0.5453, 0, 0.1873], ["P", "1a", 0.8716, 0, 0.6788], ["P", "1b", 0.0928, 0.5, 0.8735], ["P", "1b", 0.3668, 0.5, 0.3675], ["O", "1a", 0.178, 0, 0.6502], ["O", "1a", 0.2375, 0, 0.1711], ["O", "1a", 0.6307, 0, 0.3347], ["O", "1a", 0.811, 0, 0.8265], ["O", "1b", 0.1189, 0.5, 0.7213], ["O", "1b", 0.3002, 0.5, 0.2166], ["O", "1b", 0.6751, 0.5, 0.3937], ["O", "1b", 0.7877, 0.5, 0.9091], ["O", "2c", 0.2548, 0.2996, 0.9445], ["O", "2c", 0.2206, 0.2949, 0.4413], ["O", "2c", 0.6835, 0.211, 0.1122], ["O", "2c", 0.7229, 0.2058, 0.6031]], "relaxed_in": "r²SCAN+U (U = 1.7 eV on Mn and 1 eV on V)", "starting_structure": "a calculated one from the Materials Project"}, "ground_state": {"method": "r²SCAN+U", "program": "dft", "energy_above_hull_meV_per_atom": 44, "magnetic_order": "ferromagnetic"}, "notes_on_the_results": {"notes": ["No reliable coefficients were found. In r²SCAN+U the gap is under 0.3 eV, so the crystal was relaxed again in PBEsol+U, with a U of 3.9 eV on Mn and 2.4 eV on V. These results are for that crystal, and the structure that is given is the one from which it began. The new cell is 0.5% larger, and its gap on the k-mesh is 0.24 eV. With the atoms free, the lowest eigenvalue of the elastic constants, which counts a shear's constant twice, is −634.7 GPa, and still −39.9 GPa with the vibrations and strains stiffened by their likely error, so in this method the structure is mechanically unstable. The lowest eigenvalue belongs to a strain in the proportions ε₄ = −0.4, ε₆ = 1, with x along a and y in the plane of a and b. What the strained cells gave in PBEsol+U follows. Those numbers are for a cell that is held in this shape, and don't count as results. Elastic constants, with the atoms free and no field: C₁₁ = 121, C₁₂ = 16.4, C₁₃ = 55.1, C₂₂ = 146, C₂₃ = 8.9, C₃₃ = 144, C₄₄ = −10.4, C₅₅ = 41.4, C₆₆ = −256, C₁₅ = 2.0, C₂₅ = −1.0, C₃₅ = 10.7 and C₄₆ = 137 GPa. Piezoelectric stress coefficients, with x along a and y in the plane of a and b: e₁₁ = −0.13, e₁₂ = 0.11, e₁₃ = −0.12, e₁₅ = 0.18, e₂₄ = 5.59, e₂₆ = −12.56, e₃₁ = 0.05, e₃₂ = −0.04, e₃₃ = 0.15 and e₃₅ = −0.06 C/m².", "The lowest vibration at Γ, at 13 cm⁻¹, is too near zero to tell whether the crystal would distort."]}, "run_times": {"this_property": ["PBEsol+U single point, 4 runs (24 atoms, spin-polarised): from 7 s (16 k-points, light settings) to 20 s (36 k-points) on 4 vCPUs (AMD EPYC), summing to 50 s.", "PBEsol+U single point (24 atoms, 128 k-points, spin-polarised): 34 s on 16 vCPUs (Intel Xeon).", "PBEsol+U search for the lowest filling of the orbitals, 2 runs (24 atoms, 12 k-points, spin-polarised, light settings): 12 to 52 s each on 4 vCPUs (AMD EPYC).", "PBEsol+U relaxation (24 atoms, 72 k-points, spin-polarised, 8 steps): 49 s on 16 vCPUs (Intel Xeon).", "PBEsol+U single point with band energies, 2 runs (24 atoms, 128 k-points, spin-polarised): 32 s (bands at 15 k-points) and 96 s (bands at 120 k-points) on 16 vCPUs (Intel Xeon).", "PBEsol+U DFPT Γ-point phonons, permittivity and Born charges with their ground state (24 atoms, 128 k-points, further k-points of its own for the field's response, spin-polarised): 29 min on 16 vCPUs (Intel Xeon).", "PBEsol+U DFPT Γ-point phonons with their ground state (24 atoms, 504 k-points, spin-polarised): 25 min on 16 vCPUs (AMD EPYC).", "PBEsol+U single point with Berry-phase polarisation, 9 runs (24 atoms, 400 k-points, spin-polarised): 66 s to 3.7 min each on 16 vCPUs, summing to 21 min.", "Together these used 21 vCPU-hours."]}}